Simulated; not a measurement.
{"formula": "BaRh2Zn", "space_group": "R3m", "property": "plasma frequency and Fermi velocity", "method": {"name": "r²SCAN", "program": "The DFT code and BoltzTraP2 26.3.1", "known_error": "In our tests on 28 metals, its plasma frequencies missed the measured ones by 13% in the median and were mostly too high, most of all in the magnets Fe and FeSn, at 1.7 and 2.6 times the measured."}, "notes": ["BoltzTraP2 interpolated the bands from 264 irreducible k-points. The sums over the Fermi surface are at 300 K, without spin–orbit coupling. The plasma frequency is Drude's, unscreened. All electrons are taken to have one mean free path λ, which isn't calculated. Correlations that make electrons heavier are left out.", "These are the figures of the magnetic order that is given, and can change much with that order."], "caution": "The crystal's structure or ground state is in some doubt; see the notes after the results.", "values": {"plasma_frequency_eV": 2.88, "rms_fermi_velocity_1e5_m_per_s": 2.72, "resistivity_times_mean_free_path_1e-16_ohm_m2": 23.5, "lowest_plasma_frequency_eV": 1.69, "highest_plasma_frequency_eV": 3.32, "resistivity_times_mean_free_path_along_best_axis_1e-16_ohm_m2": 16.9, "resistivity_times_mean_free_path_along_worst_axis_1e-16_ohm_m2": 106, "spin_polarisation_of_current_percent": 27}, "structure": {"cell": {"a": 4.404, "c": 16.63}, "sites": [["Ba", "3a", 0, 0, 0], ["Rh", "3a", 0, 0, 0.1828], ["Rh", "3a", 0, 0, 0.5057], ["Zn", "3a", 0, 0, 0.8148]], "relaxed_in": "r²SCAN", "starting_structure": "a calculated one from the Alexandria database"}, "ground_state": {"method": "r²SCAN", "program": "dft", "energy_above_hull_meV_per_atom": 33, "magnetic_order": "ferromagnetic", "kind_of_order_is_decided_in_this_method": false}, "notes_on_the_results": {"notes": ["The plasma frequency is 3.32 eV in the ab plane and 1.69 along c, with a root mean square of 2.88.", "The resistivity times λ is 16.9 × 10⁻¹⁶ Ω m² in the ab plane and 106 along c, with a harmonic mean of 23.5.", "The mean plasma frequency is 2.30 eV for the majority spin and 1.74 eV for the minority spin, which add in squares. In these sums the two spins have 0.10 and 0.90 states per eV and atom, with root-mean-square velocities of 6.71 and 1.74 × 10⁵ m/s. With one relaxation time, the current's spin polarisation is 27%, in favour of the majority spin.", "The remaining notes are on the crystal's structure and ground state.", "The crystal lies 33 meV per atom above another structure of this formula, one from Alexandria in space group R-3m.", "The magnetic order is undecided, since the lowest states are too close to rank with confidence. DFT often gives a metal weak moments that the real one lacks, so this one's may not be real."]}, "run_times": {"this_property": ["r²SCAN single point with band energies, 3 runs (4 atoms, 2,704 k-points, spin-polarised): from 21 s (bands at 98 k-points) to 27 s (bands at 320 k-points) on 16 vCPUs (AMD EPYC), summing to 74 s.", "BoltzTraP2, band interpolation and Boltzmann transport, 2 runs (4 atoms, 6 bands): 6 s (98 irreducible k-points) and 10 s (264 irreducible k-points) on 4 vCPUs (AMD EPYC).", "Together these used 21 vCPU-minutes."]}}